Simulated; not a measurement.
{"formula": "YMn4Se8", "space_group": "R-3m", "property": "plasma frequency and Fermi velocity", "method": {"name": "r²SCAN", "program": "The DFT code and BoltzTraP2 26.3.1", "known_error": "In our tests on 28 metals, its plasma frequencies missed the measured ones by 13% in the median and were mostly too high, most of all in the magnets Fe and FeSn, at 1.7 and 2.6 times the measured."}, "notes": ["BoltzTraP2 interpolated the bands from 85 irreducible k-points. The sums over the Fermi surface are at 300 K, without spin–orbit coupling. The plasma frequency is Drude's, unscreened. All electrons are taken to have one mean free path λ, which isn't calculated. Correlations that make electrons heavier are left out.", "These are the figures of the magnetic order that is given, and can change much with that order.", "The remaining notes are on the crystal's structure and ground state.", "Without a U, r²SCAN can turn an insulating sulfide or selenide with moments into a metal, as r²SCAN did GaV₄S₈ in our tests, though most such metals had no gap in HSE06 either.", "r²SCAN can give a metal moments that are too large, or that the real one lacks, and can choose the wrong order."], "caution": "The crystal's structure or ground state is in some doubt; see the notes after the results.", "structure": {"cell": {"a": 7.434, "c": 19.845}, "sites": [["Y", "3a", 0, 0, 0], ["Mn", "3b", 0, 0, 0.5], ["Mn", "9d", 0.5, 0, 0.5], ["Se", "6c", 0, 0, 0.2348], ["Se", "18h", 0.1644, 0.8356, 0.0942]], "relaxed_in": "r²SCAN", "starting_structure": "a calculated one from the Alexandria database"}, "values": {"plasma_frequency_eV": 2.01, "rms_fermi_velocity_1e5_m_per_s": 3.23, "resistivity_times_mean_free_path_1e-16_ohm_m2": 42.2, "lowest_plasma_frequency_eV": 1.66, "highest_plasma_frequency_eV": 2.16, "resistivity_times_mean_free_path_along_best_axis_1e-16_ohm_m2": 37.7, "resistivity_times_mean_free_path_along_worst_axis_1e-16_ohm_m2": 55.4, "spin_polarisation_of_current_percent": 100}, "ground_state": {"method": "r²SCAN", "program": "dft", "energy_above_hull_meV_per_atom": 62, "magnetic_order": "ferromagnetic"}, "notes_on_the_results": {"notes": ["The plasma frequency is 2.16 eV in the ab plane and 1.66 along c, with a root mean square of 2.01.", "The resistivity times λ is 37.7 × 10⁻¹⁶ Ω m² in the ab plane and 55.4 along c, with a harmonic mean of 42.2.", "The mean plasma frequency is 2.01 eV for the majority spin and 0.00 eV for the minority spin, which add in squares. In these sums the two spins have 0.36 and 0.00 states per eV and atom. With one relaxation time, the current's spin polarisation is 100%, in favour of the majority spin.", "The remaining notes are on the crystal's structure and ground state.", "The Mn ions lie on a symmetry axis and, by a rough count from the net moment, may have their d level partly filled, and no run started from a Jahn–Teller distortion that alternates from ion to ion. So r²SCAN could have missed a gap that needs such a distortion, or an order of the orbitals or charges."]}, "run_times": {"this_property": ["r²SCAN single point with band energies, 3 runs (13 atoms, 400 k-points, spin-polarised): from 18 s (bands at 40 k-points) to 50 s (bands at 85 k-points) on 16 vCPUs, summing to 1.7 min.", "BoltzTraP2, band interpolation and Boltzmann transport, 2 runs (13 atoms): 2 s (12 bands, 85 irreducible k-points) and 3 s (10 bands, 40 irreducible k-points) on 4 vCPUs (AMD EPYC).", "Together these used 28 vCPU-minutes."]}}